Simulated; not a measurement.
{"formula": "Ca2AgRuO6", "space_group": "R3", "property": "band gap", "method": {"name": "HSE06, without phonons or spin–orbit coupling", "program": "dft", "known_error": "In our one test on a magnet of a 4d or 5d metal HSE06's gap was about 2 eV wider than the measured one, and in 44 magnetic insulators of 3d metals it missed by 0.7 eV on average."}, "notes": ["The least direct gap is taken within one spin.", "HSE06's band edges were sought on its k-mesh, at points where the ground state's bands lie at or near their edges, and where its own levels pointed to a narrower gap. So a place that symmetry doesn't fix is usually taken from those bands, and is only rough.", "Coordinates of k are in the reciprocal axes of the conventional cell.", "The remaining notes are on the crystal's structure and ground state.", "r²SCAN can choose the wrong magnetic order, or give one to a crystal that really has none."], "caution": "Some of these results are doubtful; see the notes after them.", "values": {"band_gap_eV": 1.06, "gap_type": "indirect", "valence_top_at": "near k = (0.25, 0.32, 1.02)", "conduction_bottom_at": "near k = (0.06, 0.34, 0.69)", "least_direct_gap_eV": 1.11, "least_direct_gap_at": "near k = (0.06, 0.34, 0.69)"}, "structure": {"cell": {"a": 5.604, "c": 13.826}, "sites": [["Ag", "3a", 0, 0, 0], ["Ca", "3a", 0, 0, 0.2308], ["Ca", "3a", 0, 0, 0.7328], ["Ru", "3a", 0, 0, 0.5077], ["O", "9b", 0.0356, 0.7497, 0.6], ["O", "9b", 0.0769, 0.3458, 0.1086]], "relaxed_in": "r²SCAN", "starting_structure": "a calculated one from the Alexandria database"}, "ground_state": {"method": "r²SCAN", "program": "dft", "energy_above_hull_meV_per_atom": 80, "band_gap_eV": 0.22, "magnetic_order": "ferrimagnetic"}, "notes_on_the_results": {"notes": ["At their nearest, the two edges' k-points lie 0.28 Å⁻¹ apart.", "Both edges belong to the majority spin.", "HSE06 can hold up moments and open a false gap in a compound of a 4d or 5d metal that is really a metal, as many ruthenates and molybdates are.", "The remaining notes are on the crystal's structure and ground state.", "The ground state leaves out spin–orbit coupling, which is strong on Ru, and can change or remove the moments, and with them the order and any gap."]}, "run_times": {"this_property": ["HSE06 single point with band energies (10 atoms, 4×4×4 k-mesh, bands at 4 k-points, spin-polarised): 45 s on 16 vCPUs (AMD EPYC)."]}}